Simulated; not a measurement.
{"formula": "RuSe2", "space_group": "Pa-3", "property": "relaxed structure and ground state", "method": {"name": "BEEF-vdW", "program": "VASP 6.6.1", "in_general": "The crystal is relaxed with density functional theory in VASP, a plane-wave PAW code, using BEEF-vdW, a nonlocal van der Waals functional that was trained on molecules, solids and surfaces, with spin. DFT starts from a learned potential's guess (PET-MAD or PET-OMat) where that lies near the starting structure, and from the starting structure too where the guess goes far. A few collinear magnetic orders are tried wherever a moment survives, and the relaxation keeps the starting symmetry unless such an order lowers it. All this is at 0 K, for perfectly ordered crystals, without zero-point energy, spin–orbit coupling or a Hubbard U. VASP gives the energies, forces and stresses, and our own optimiser moves the atoms and the cell, with the stress corrected for the finite cutoff."}, "values": {"volume_Å3_per_atom": 18.37, "density_g_per_cm3": 7.8, "formation_energy_eV_per_atom": -0.366, "band_gap_eV": 0.39, "least_direct_gap_eV": 0.72, "magnetic_order": "none"}, "structure": {"cell": {"a": 6.041}, "sites": [["Ru", "4a", 0, 0, 0], ["Se", "8c", 0.3797, 0.3797, 0.3797]], "relaxed_in": "BEEF-vdW", "starting_structure": "a measured one from the Crystallography Open Database", "before_relaxation": {"space_group": "Pa-3", "cell": {"a": 5.934}, "sites": [["Ru", "4a", 0, 0, 0], ["Se", "8c", 0.3807, 0.3807, 0.3807]]}}, "measured": ["Measured at an unlisted temperature: a = 5.934 Å (Lutz et al., Acta Crystallographica C, 1990; COD 9014395). The relaxed volume is 5.5% larger. In the measured cell, the relaxed fractional coordinates put every atom within 0.01 Å of its measured place."], "notes_on_the_results": {"notes": ["Relaxed RuSe₂: space group Pa-3, 12 atoms in the primitive cell, 18.37 Å³ per atom, 7.80 g/cm³", "Neighbours: Ru has 6 Se at 2.51 Å [RuSe₆ octahedron, angles 85 to 95°]. Se has 3 Ru at 2.51 Å and 1 Se at 2.52 Å.", "Formation energy: −0.366 eV per atom, from hcp Ru (space group P6_3/mmc) and trigonal Se (space group P3_121).", "Magnetism: no moments survive from a start with parallel spins.", "Band gap (BEEF-vdW): 0.39 eV, indirect, from a point near k = (0.4, 0, 0) to Γ. The least direct gap is 0.72 eV, at Γ. Here k is in the reciprocal axes of the conventional cell."]}, "run_times": {"this_calculation": ["VASP, BEEF-vdW single point, 3 runs (12 atoms): from 32 s (3×3×3 k-mesh, spin-polarised, light settings) to 53 s (128 k-points) on 16 vCPUs, summing to 2.1 min.", "The learned potential PET-OMat, finite-difference Hessian to precondition DFT's relaxation (12 atoms): 8 s on 4 vCPUs (Intel Xeon).", "VASP, BEEF-vdW relaxation (12 atoms, 54 k-points, 3 steps): 88 s on 16 vCPUs (AMD EPYC).", "VASP, BEEF-vdW single point with band energies (12 atoms, 5×5×5 k-mesh, bands at 60 k-points): 93 s on 16 vCPUs (AMD EPYC).", "Together these used 83 vCPU-minutes."]}}